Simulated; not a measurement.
{"formula": "Y4Ti3GeO14", "space_group": "R-3m", "property": "lattice thermal conductivity", "of": {"temperature_K": 300}, "method": {"name": "the phonons' Boltzmann equation with three-phonon, four-phonon and isotope scattering, and wave-like tunnelling between branches, on forces from r²SCAN", "program": "The DFT code, phono3py 4.13 and FourPhonon 1.3, with our own scripts for the force constants", "known_error": "In our tests near 300 K, some in PBEsol, crystals that were too anharmonic for this method or had imaginary modes came out at 0.3 to 4 times the measured value."}, "notes": ["The crystal is taken as perfectly ordered, and any mixing of its elements on one kind of site, as in a solid solution, would usually lower the conductivity, and greatly if their masses differ widely.", "An element's sites are numbered in the order in which the structure lists them.", "Wavevectors q are in the reciprocal axes of the conventional cell.", "The remaining notes are on the crystal's structure and ground state.", "In a wide-gap oxide of Ti, V, Nb, Ta, Mo or W, the gap in r²SCAN is typically 0 to 15% below the measured edge of absorption, by our tests."], "caution": "Some of these results are doubtful; see the notes after them.", "structure": {"cell": {"a": 7.116, "c": 17.373}, "sites": [["Y", "3a", 0, 0, 0], ["Y", "9d", 0.5, 0, 0.5], ["Ti", "9e", 0.5, 0, 0], ["Ge", "3b", 0, 0, 0.5], ["O", "6c", 0, 0, 0.1255], ["O", "18h", 0.132, 0.868, 0.4435], ["O", "18h", 0.1362, 0.8638, 0.6949]], "relaxed_in": "r²SCAN", "starting_structure": "a guess, made by putting other elements into another crystal's structure, and relaxing or resizing it with learned potentials"}, "values": {"conductivity_W_per_m_K": null}, "ground_state": {"method": "r²SCAN", "program": "dft", "energy_above_hull_meV_per_atom": 6, "magnetic_order": "none"}, "notes_on_the_results": {"notes": ["The conductivity isn't settled, since at 300 K the calculated widths of its phonons are on average 10.4% of their frequencies, and we trust this perturbation theory only up to 8%. The fitted force constants give no imaginary phonon.", "The solution itself came to 1.74 W/(m K), as a mean over directions. That and the figures below may be far off, and count as no values. In our tests, crystals that were too anharmonic mostly came out at 0.4 to 0.9 times their measured conductivities, but CuI at 4 times. The force constants were fitted to the forces in 64 randomly displaced supercells, with Born charges found by perturbation theory with r²SCAN.", "By direction, the solution came to 1.84 W/(m K) in the plane of a and b, and 1.54 along c.", "The heat capacity is 2.76 MJ/(m³ K). In displacements as large as classical thermal motion's, the cubic forces are 13% of the harmonic ones. The strongest bonds set that figure, which says little of a loosely held atom. Over all the modes, most of which carry little heat, the phonons' widths are on average 10.4% of their frequencies. Four-phonon collisions make 22% of the scattering of those that carry the heat.", "Half of the heat is carried by phonons below 147 cm⁻¹, and nine tenths below 416, in a spectrum that reaches 805. Half is carried by free paths of over 0.84 nm, in modes that hold 3.8% of the heat capacity. Half is carried by phonons that are faster than 2.7 km/s, and half by those that live longer than 0.33 ps. These medians follow whichever modes still carry the heat, so more scattering can raise them.", "By frequency, in steps of 50 cm⁻¹ from zero, the shares of the heat are 10, 30, 11, 14, 7, 5, 6, 4, 6 and 2%, with 4% above 500. By branch, counted from the lowest at each wavevector, the first 6 carry 2, 15, 8, 4, 2 and 8%, and the other 60 together 60%.", "These are the 8 modes with the largest shares of the heat on this mesh of 225 wavevectors, each with its number of equivalent wavevectors, its frequency, speed and lifetime, and their joint share: branch 2 at q = (1/5, 0, 0), ×6, 49 cm⁻¹, 4.1 km/s, 3.8 ps, 8.1%; branch 6 at q = (1/5, 0, 0), ×6, 82 cm⁻¹, 6.0 km/s, 0.83 ps, 4.0%; branch 3 at q = (1/5, 0, 1/3), ×6, 55 cm⁻¹, 3.6 km/s, 2.2 ps, 3.0%; branch 2 at q = (1/5, 0, 1/3), ×6, 54 cm⁻¹, 3.2 km/s, 2.5 ps, 2.7%; branch 3 at q = (0, 1/5, 1/3), ×6, 54 cm⁻¹, 3.5 km/s, 1.9 ps, 2.5%; branch 6 at q = (1/5, 0, 1/3), ×6, 93 cm⁻¹, 5.5 km/s, 0.65 ps, 2.1%; branch 6 at q = (0, 1/5, 1/3), ×6, 94 cm⁻¹, 4.9 km/s, 0.76 ps, 1.9%; branch 9 at q = (0, 0, 2/3), ×2, 104 cm⁻¹, 7.2 km/s, 1.2 ps, 1.4%. The modes nearest Γ also stand for the longer waves that the mesh misses, so their shares, and those of the lowest frequencies, depend on the mesh. The four-phonon rates are sampled at random, so the lifetime and share of a mode that is scattered mostly that way can be far off.", "It would be 21% higher without four-phonon scattering, the same with one isotope of each element, and 1% higher by relaxation times. Tunnelling between modes gives 60% of it, or 1.0 W/(m K), which is left out of the shares of the heat above. Our own correction for the longest sound waves, which phono3py's mesh samples poorly, gives 4% of the conductivity. In grains of 100 nm, whose walls scatter every phonon, it is 1.71 W/(m K), or 98% as much. That includes 1.0 W/(m K) of tunnelling, which was calculated again with the walls' scattering added to the modes' widths. Of the heat in those grains, tunnelling aside, half is carried below 150 cm⁻¹ and nine tenths below 418, and the lowest three branches carry 24%. With tunnelling, the conductivity within such a grain is 1.81 W/(m K) along a, 1.81 along b and 1.52 along c. Tunnelling isn't calculated again for the mean values without four-phonon scattering and with one isotope of each element, but is held at 1.0 W/(m K).", "By the fitted force constants, the lowest optical mode at Γ is 30 cm⁻¹, moving the atoms mostly perpendicular to c, with 96% of its kinetic energy on Y (96% on Y2); and the lowest mode of the waves that double the cell, at q = (0, 0, 3/2), is 29 cm⁻¹, moving the atoms mostly perpendicular to c, with 100% of its kinetic energy on Y (100% on Y2). Under 40 cm⁻¹ the fit can be off by tens of cm⁻¹, and can hide a weak instability. A mode can be low because its atoms are heavy, so these shares needn't show which atom is held most loosely.", "At 300 K its phonons are strongly damped. Heat then also shifts their frequencies, which is left out, and can change the value by a third or more.", "A separate calculation of its harmonic spectrum, by frozen waves, found no imaginary mode at its own wavevectors."]}, "run_times": {"this_property": ["Drawing of randomly displaced supercells: 2 s on 4 vCPUs (AMD EPYC).", "r²SCAN single point, 44 runs: from 6 s (88 atoms, 4 k-points) to 21 s (110 atoms, 6 k-points) on 16 vCPUs, summing to 9.8 min.", "r²SCAN single point, 24 runs: from 18 s to 24 s (both of those: 66 atoms, 4 k-points) on 4 vCPUs (AMD EPYC), summing to 8.4 min.", "r²SCAN DFPT permittivity and Born charges with their ground state (22 atoms, 50 k-points, further k-points of its own for the field's response): 19 s on 16 vCPUs (AMD EPYC).", "phono3py and FourPhonon, phonon Boltzmann transport with three-phonon scattering and randomly sampled four-phonon processes, after a fit of force constants to given forces (22 atoms, 225 three-phonon q-points): 3.6 min on 16 vCPUs (AMD EPYC).", "Together these used 4.2 vCPU-hours."]}}